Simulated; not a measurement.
{"formula": "TbSeI", "space_group": "Pmmn", "property": "refractive index and optical absorption", "method": {"name": "r²SCAN+rVV10 by independent particles, moved to HSE06's gap, without excitons, local fields, phonons or spin–orbit coupling", "program": "our DFT code", "known_error": "We have no test with 4f electrons held in the core, and in our tests on 54 other crystals with direct gaps over 1.2 eV, it missed the refractive index measured below the gap by 3% on average."}, "notes": ["Local fields would lower the index and the absorption most for light polarised perpendicular to its layers. In our tests on four layered semiconductors, that index less the one within the layers was 0.2 to 0.6 too high, so a large birefringence may be half the real one, and a small one many times too small or of the wrong sign. If p, d or f levels of I form a band edge, spin–orbit coupling mixes them, which can brighten a weak or forbidden transition, though not one that parity forbids, and can shrink the spread between polarisations. The 4f electrons of Tb are held in the core, so every transition from or to them is missing, and the real crystal can absorb light below these onsets.", "The onsets share the error of HSE06's gap. In our tests on six semiconductors with 4f electrons in the core, HSE06's gap was narrower than the measured one, mostly an edge of absorption, by 0.35 eV on average and by up to 0.6.", "The remaining notes are on the crystal's structure and ground state.", "Tb is calculated as trivalent, with its 4f electrons held in the core, so their moment and levels are left out. Its PAW file is pslibrary's, regenerated with an added f projector that was set by agreement with VASP.", "The gap in r²SCAN+rVV10 is usually too narrow, but the 4f levels that are left out, above all Pr's and Tb's, can really lie inside a wide gap, and make the real one narrower still.", "With spin–orbit coupling a gap in r²SCAN+rVV10 is usually too narrow, so it needn't be nearer the real one than the gap without.", "The ground state's values with spin–orbit coupling are our DFT code's without it, plus the changes that VASP finds in r²SCAN, since our DFT code can't add it with our PAW files that hold 4f electrons in the core."], "caution": "Some of these results are doubtful; see the notes after them.", "structure": {"origin_choice": 2, "cell": {"a": 4.235, "b": 5.643, "c": 8.85}, "sites": [["Tb", "2a", 0.25, 0.25, 0.1272], ["Se", "2b", 0.25, 0.75, 0.091], ["I", "2b", 0.25, 0.75, 0.6268]], "relaxed_in": "r²SCAN+rVV10", "starting_structure": "a calculated one, made by putting other elements into a structure from the Materials Project or the Crystallography Open Database and relaxing it with the learned potential PET-OMat"}, "values": {"refractive_index_at_long_wavelengths": 2.29, "electronic_permittivity": 5.25, "refractive_index_at_589_nm": 2.44, "refractive_index_at_589_nm_by_polarisation": {"along a": 2.48, "along b": 2.49, "along c": 2.34}, "birefringence_at_long_wavelengths": 0.105, "birefringence_at_589_nm": 0.155, "abbe_number": 11, "onset_of_direct_absorption_at_1_per_μm_eV": 3.47, "onset_above_band_gap_eV": 0.46, "onset_of_direct_absorption_at_10_per_μm_eV": 3.62, "direct_absorption_at_589_nm_per_μm": 0, "efficiency_of_an_ideal_solar_cell_0.5_μm_thick_by_direct_absorption_percent": 1.5}, "ground_state": {"method": "r²SCAN+rVV10", "program": "our DFT code", "energy_above_hull_meV_per_atom": 0, "magnetic_order_without_4f_moments": "none"}, "notes_on_the_results": {"notes": ["Every transition is moved up by 0.48 eV, which makes the least direct gap 3.00 eV, as in HSE06. That is also its band gap.", "The transition across r²SCAN+rVV10's least direct gap, at Γ, is forbidden or nearly so: its Kane energy 2|p|²/m is under 0.01 eV. The first transition at that point whose mean Kane energy is 1 eV or more lies 0.49 eV higher.", "Direct absorption that is under 1 per μm, but can still matter in a thick piece, begins at the least direct gap of 3.00 eV.", "Some polarisation reaches 1 per μm at 3.42 eV, and at 3.57 eV all of them do, a spread of 0.15 eV. By axis, it is first reached at 3.47 eV along a, 3.42 eV along b and 3.57 eV along c.", "Up to 10 eV, the mean ε₂, smoothed by 0.1 eV, has peaks of 9.0 at 4.1 eV, 6.2 at 5.4 eV and 7.4 at 7.3 eV.", "Sunlight (AM1.5G) offers 1.8 mA/cm² above the band gap of 3.00 eV, of which a film 500 nm thick on a mirror, with no reflection at its front, absorbs 0.6. With only the radiative loss of a perfect absorber with that gap, a film's efficiency would be 1.5%.", "Spin–orbit coupling, which is left out, narrows the least direct gap by an estimated 0.21 eV, and may move the onsets by as much.", "The remaining notes are on the crystal's structure and ground state.", "The ground state's band edges weren't searched for again with spin–orbit coupling, so its gap with that may be too wide."]}, "run_times": {"this_property": ["Our DFT code, HSE06 single point with band energies (6 atoms, 64 k-points, bands at 3 k-points): 85 s on 16 vCPUs (Intel Xeon).", "Our DFT code, r²SCAN+rVV10 single point with independent-particle optics (6 atoms, 80 k-points, 40-point k-mesh for the optics, 91 bands, k·p interpolation between the k-points): 88 s on 4 vCPUs (Intel Xeon).", "Our DFT code, r²SCAN+rVV10 single point with independent-particle optics (6 atoms, 80 k-points, 1 k-point for the optics, 26 empty bands): 28 s on 4 vCPUs (Intel Xeon).", "Together these used 30 vCPU-minutes."]}}